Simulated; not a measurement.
{"formula": "Cr4Si4O13", "space_group": "P-1", "property": "Bader charges", "method": {"name": "r²SCAN+U (U = 1 eV on Cr), with Bader's analysis of the density", "program": "our DFT code", "known_error": "In our tests on over 100 crystals, our DFT code's and VASP's mean charges of an element differed by 0.01 e in the median, and by about 0.3 e at most, in perchlorates, where our DFT code's match a calculation with all the electrons."}, "notes": ["Sites are numbered by element in the order of the structure's list, and are given only where an element's atoms differ by 0.05 e or more.", "A Bader charge is not an oxidation state: in a salt it's usually smaller, and in an alloy it also counts how the atoms share the space.", "Our own script averages the atoms' charges, and gives any maximum of the density on a bond between two like atoms of a non-metal or metalloid to those atoms.", "The remaining notes are on the crystal's structure and ground state.", "In our tests on oxides, the gap in r²SCAN with a U missed measured ones by 0.5 eV on average, and was about as often too wide as too narrow.", "r²SCAN+U can choose the wrong magnetic order, or give one to a crystal that really has none."], "caution": "The crystal's structure or ground state is in some doubt; see the notes after the results.", "values": {"mean_charges_e": {"Cr": 1.72, "Si": 3.32, "O": -1.55}, "charges_of_unlike_sites_e": {"Cr1": 1.91, "Cr2": 1.53, "Cr3": 1.93, "Cr4": 1.5, "O1": -1.68, "O2": -1.49, "O3": -1.52, "O4": -1.53, "O5": -1.44, "O6": -1.52, "O7": -1.52, "O8": -1.53, "O9": -1.69, "O10": -1.55, "O11": -1.69, "O12": -1.52, "O13": -1.5}, "mean_basin_volumes_Å3": {"Cr": 9.7, "Si": 2.8, "O": 14.1}}, "structure": {"cell": {"a": 7.014, "b": 7.573, "c": 9.725, "alpha": 69.29, "beta": 78.86, "gamma": 75.91}, "sites": [["Cr", "2i", 0.0816, 0.0185, 0.1331], ["Cr", "2i", 0.0824, 0.6926, 0.5015], ["Cr", "2i", 0.4153, 0.3089, 0.5194], ["Cr", "2i", 0.409, 0.9204, 0.8817], ["Si", "2i", 0.1231, 0.3581, 0.8089], ["Si", "2i", 0.2406, 0.3228, 0.2267], ["Si", "2i", 0.2262, 0.9292, 0.6619], ["Si", "2i", 0.4559, 0.6197, 0.1972], ["O", "2i", -0.0502, 0.5249, 0.8405], ["O", "2i", 0.0002, 0.0579, 0.6457], ["O", "2i", 0.0858, 0.1408, 0.9044], ["O", "2i", 0.159, 0.4095, 0.6283], ["O", "2i", 0.1781, 0.8192, 0.8408], ["O", "2i", 0.2198, 0.2742, 0.406], ["O", "2i", 0.2807, 0.1466, 0.1622], ["O", "2i", 0.3103, 0.7862, 0.5652], ["O", "2i", 0.318, 0.3687, 0.8648], ["O", "2i", 0.3272, 0.8202, 0.1044], ["O", "2i", 0.4263, 0.4334, 0.1645], ["O", "2i", 0.4154, 0.5879, 0.3763], ["O", "2i", 0.3939, 0.0501, 0.6599]], "relaxed_in": "r²SCAN+U (U = 1 eV on Cr)", "starting_structure": "a calculated one from the Materials Project"}, "ground_state": {"method": "r²SCAN+U", "program": "our DFT code", "energy_above_hull_meV_per_atom": 110, "magnetic_order": "antiferromagnetic"}, "notes_on_the_results": {"notes": ["The remaining notes are on the crystal's structure and ground state.", "The crystal's relaxation moved far from the starting structure.", "The lowest calculated mixture of competing phases rests on the fitted energy of Cr, with which that metal's compounds are usually off by 0.1 eV for each of its atoms, and seldom by over 0.3. Alloys and other metal-rich compounds of Cr are left out in r²SCAN+U, and one of them might lower the mixture."]}, "run_times": {"this_property": ["Our DFT code, r²SCAN+U single point with Bader charges (84 atoms, 48 k-points, spin-polarised): 8.8 min on 16 vCPUs (AMD EPYC)."]}}